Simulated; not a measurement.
{"formula": "Ca2Cu5Zn5", "space_group": "Pmmm", "property": "orbital make-up of the electronic states", "method": {"name": "r²SCAN, with Löwdin's projections of the states", "program": "our DFT code", "known_error": "In our tests on 61 crystals, our DFT code and VASP agreed within 0.05 eV on a centre and 1 point on a share nine times in ten, but another choice of orbitals often changes a share by 10 to 60% of itself, and typically moves a centre by 0.1 eV, or by 0.3 for an early metal's d and 0.7 for a metal's p."}, "notes": ["Our DFT code projects the states on free atoms' orbitals, made orthogonal by Löwdin's method, and our own script averages over energy, so counts and shares are approximate.", "A shell's centre is the mean energy of the middle 80% of its filled states, over all its element's atoms, and its marks are the means around their 10% and 90% points. Its count includes its share of the bonds, so a formally empty shell has one too.", "In our tests against measurement (in arXiv:1505.05245 and arXiv:2007.11150), r²SCAN put the d states of Zn and Cd 1.6 to 3.2 eV too high.", "Energies are from the Fermi level, and states are counted down to −12 eV, or −17 for Zn 3d. A shell may have gaps between its marks, so its centre is a mean and needn't be a level. Weight in a distant band can pull a mark far out, and the centre too.", "Densities of states are of both spins, and are converged to about 5%, except beside narrow peaks and in dips. Those at the Fermi level are averaged over about 0.1 eV, so beside a steep edge they take in its tail.", "The empty d shell of Ca is projected on for the shares, and not for the counts.", "The d shell of Ca is wide enough to take in part of the neighbours' states, so its weight at the Fermi level can be too high."], "caution": "Some of these results are doubtful; see the notes after them.", "structure": {"cell": {"a": 4.074, "b": 5.217, "c": 8.95}, "sites": [["Ca", "1a", 0, 0, 0], ["Ca", "1g", 0, 0.5, 0.5], ["Cu", "1d", 0.5, 0, 0.5], ["Cu", "2q", 0, 0, 0.337], ["Cu", "2r", 0, 0.5, 0.1662], ["Zn", "1f", 0.5, 0.5, 0], ["Zn", "4v", 0.5, 0.249, 0.2549]], "relaxed_in": "r²SCAN", "starting_structure": "a calculated one from the Alexandria database"}, "values": {"filled_shells": {"Cu 3d": {"electrons_per_atom": 9.8, "centre_eV": -3.18, "lower_mark_eV": -4.0, "upper_mark_eV": -2.4}, "Zn 3d": {"electrons_per_atom": 10.0, "centre_eV": -7.55, "lower_mark_eV": -8.0, "upper_mark_eV": -7.1}}, "states_at_the_fermi_level_per_eV_per_atom": 0.4, "mean_states_per_eV_per_atom_in_ranges_from_the_fermi_level": {"−1.5 to 0 eV": 0.35, "−0.3 to 0 eV": 0.43, "0 to 0.3 eV": 0.41, "0 to 1.5 eV": 0.36}, "shares_at_the_fermi_level_percent": {"Ca 3d": 21, "Cu 3d": 9, "Zn 3d": 1, "the rest": 70}, "states_at_the_fermi_level_per_eV_per_atom_of_its_element": {"Ca 3d": 0.5, "Cu 3d": 0.083, "Zn 3d": 0.008}}, "ground_state": {"method": "r²SCAN", "program": "our DFT code", "energy_above_hull_meV_per_atom": 0, "magnetic_order": "none"}, "notes_on_the_results": {"notes": ["Within 1.5 eV of the Fermi level the density of states, per eV and atom and averaged over about 0.1 eV, is highest (0.44) at −0.30 eV. Within 1.5 eV of the Fermi level it is lowest (0.25) at the upper end of that range.", "The rest of the states lies in shells that aren't named, such as most elements' outer s, or in no orbital, as between the atoms. At the Fermi level it is so large that the named shells are a poor description. Most metals' empty p shells aren't projected on, so their neighbours' counts and shares take in part of that weight."]}, "run_times": {"this_property": ["Our DFT code, r²SCAN single point with density of states, 2 runs (12 atoms, 252 k-points, 1,664-point k-mesh for the density of states): 34 to 37 s each on 16 vCPUs (AMD EPYC).", "Of these, the runs added for the analysis of the shells (methods run: r²SCAN) used 9.1 vCPU-minutes.", "Of these, the runs added for the analysis of the Fermi level (methods run: r²SCAN) used 9.9 vCPU-minutes.", "A calculation may also rest on runs that weren't added for it."]}}